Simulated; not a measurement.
{"material": "amorphous SiO₂/largely crystalline HfO₂ with an oxide layer of 75% Al and 25% Ho", "family": "dipole layers between amorphous silica and largely crystalline hafnia", "design": {"dopant": "Al", "codopant": "Ho", "share": 25}, "added_cations_1e14_per_cm2": {"Al": 5.44, "Ho": 1.81}, "method": "Learned potentials made this structure. NEP89 quenched the two films, and PET-MAD relaxed them, and then, with every mass set to 25 u, melted the middle of the stack at 5000 K, held it at 3200 K for 4.5 ps, cooled it to 1400 K in 9 ps and then to 100 K, and relaxed it. r²SCAN in our DFT code at 500 eV (PAW, Γ point, dipole correction) then relaxed it for up to 12 steps, towards 0.12 eV/Å. Atoms tagged 0 stayed where the potentials put them, and those tagged 2 moved as one body. The undoped stacks' and crystalline oxides' values were calculated beforehand in our DFT code, with the same PAW files. A threshold shift is the vacuum step of a blank, which is the same stack with a layer of HfO₂, less this stack's. The learned potential is poor for open 4f shells, so it melted Y in place of Ho, and only the DFT relaxation tells the two apart. There Ho is trivalent, with its 4f electrons held in the core, so their levels are left out of the gap.", "check_against_measurements": "This method missed its check: for six elements, differences between mean shifts were 0.32 V off, where 0.25 was allowed and predicting no change gives 0.44. That supports a large change's direction, and not its size. The other quantities are unchecked. Measured with Al alone, in other stacks: +40 mV for each 10¹⁴/cm² (Suarez-Segovia et al., IEEE Electron Device Letters), and +0.12 V for 0.56 nm of its oxide (Zheng et al., IEEE Transactions on Electron Devices, 2022). No measured shift was compared for Ho.", "limits": "There is no silicon channel, gate metal or fixed charge, and the layer was put at the interface by hand. The potentials have no explicit long-range electrostatics. PET-MAD's energies favour large dipoles more than r²SCAN's do, so it probably exaggerates differences between layers. The slab's free faces can set its gap. The melt's height is fixed by an assumed volume for each oxide, which the added thickness mostly repeats.", "note": "This is one small glass. Its step scatters from glass to glass by 0.6 to 1.2 V, depending on the layer, so only the mean of many is a prediction. A state's shares are as our DFT code divides it among the atoms, and another division would give other shares.", "caution": "Some of these results are doubtful; see the notes after them.", "zero_of_the_shifts": "The blank only adds HfO₂ to HfO₂, which should shift nothing, yet its vacuum step lies 0.26 ± 0.05 V from that of the stack with no layer, for an unknown cause. So the zero of these shifts is unsure by about that much, and those from the blank were mostly more negative than the measured ones.", "threshold_shift_of_all_cells_V": {"mean": 0.084, "standard_error": 0.072, "cells": 127, "mean_from_the_stack_with_no_layer": 0.348}, "r2SCAN": {"vacuum_step_hafnia_less_silica_eV": -1.532, "slab_gap_eV": 4.092, "highest_filled_state_shares": {"O": 0.95, "Si": 0.01, "Hf": 0.03, "Al": 0.01, "Ho": 0.0}, "lowest_empty_state_shares": {"O": 0.4, "Si": 0.0, "Hf": 0.6, "Al": 0.0, "Ho": 0.0}, "threshold_shift_V": 0.566, "largest_force_left_eV_per_angstrom": 0.058, "dopants": {"Al": {"effective_coordination_number": 4.09, "oxygen_bond_angstrom": 1.795, "share_of_its_oxygens_on_Si": 0.5, "share_of_its_oxygens_on_Hf": 0.54}, "Ho": {"effective_coordination_number": 5.64, "oxygen_bond_angstrom": 2.245, "share_of_its_oxygens_on_Si": 0.18, "share_of_its_oxygens_on_Hf": 0.82}}, "Si_O_Si_bridges": 42, "oxygens_on_one_Si": 12, "O_O_bonds": 0}, "HSE06_on_that_structure": {"vacuum_step_hafnia_less_silica_eV": -1.645, "slab_gap_eV": 5.125}, "structure_from_the_learned_potentials": {"cell_angstrom": [10.5, 10.5, 29.0], "elements": "O Si Si Si O O O Si O O O O O O O Si O O Si Si O O Si O O Si O O Si O Si O Si O Si O O O Si O O O O O Si Si O O O Si O O O O Si O O Si O O O O O Si O Si O Si Si Si O O O O Hf O O O Hf Hf O Hf O Hf Hf O O Hf O O O O Hf O O O O Hf Hf O O O Hf O O Hf O O O O Hf O Hf Hf O O Hf Hf Hf O O O O O O O O O Hf O O Hf Hf Hf Hf O O O O Hf O O O O O O O Al O Ho Al O O O O Al Al Al O O O O Ho Al", "tags": "00010101100101010011101101110001011110000001000010010101011110101100010112121211111222221212111212222222112122211212121121221211112122121122211111111111111111111111", "positions_angstrom": [[7.743, 0.365, 5.733], [9.655, 6.299, 8.352], [7.18, 1.645, 6.608], [8.652, 6.551, 11.234], [1.966, 5.513, 5.935], [2.732, 4.242, 9.723], [10.245, 7.582, 7.567], [2.173, 9.336, 10.511], [1.892, 0.322, 11.032], [6.762, 8.245, 5.539], [7.498, 1.3, 8.186], [9.848, 1.161, 10.907], [8.402, 5.485, 7.701], [9.748, 8.607, 15.193], [0.429, 5.288, 8.274], [8.936, 1.269, 12.278], [3.124, 0.401, 6.96], [3.268, 7.054, 7.698], [1.06, 7.241, 11.862], [2.244, 3.308, 12.36], [7.944, 5.132, 11.383], [9.973, 4.476, 5.982], [3.32, 5.366, 10.732], [5.749, 9.092, 12.383], [5.882, 6.712, 7.526], [7.611, 4.051, 12.588], [7.916, 7.843, 11.794], [7.15, 9.89, 10.237], [1.796, 0.036, 7.83], [5.55, 1.588, 6.409], [4.544, 6.226, 8.284], [2.029, 6.249, 11.084], [3.195, 3.532, 8.376], [9.163, 6.824, 9.761], [9.499, 9.758, 16.241], [2.829, 0.715, 16.007], [6.16, 4.34, 13.101], [1.057, 1.199, 8.724], [6.973, 10.341, 8.735], [4.412, 6.795, 5.399], [4.245, 4.676, 7.902], [9.366, 8.758, 5.547], [4.045, 2.17, 8.485], [3.576, 4.327, 12.005], [7.913, 9.271, 6.128], [8.308, 4.665, 6.304], [7.144, 5.593, 5.5], [2.264, 9.379, 8.875], [1.269, 4.306, 13.158], [2.872, 6.86, 6.12], [5.365, 10.351, 8.377], [4.485, 6.209, 9.928], [7.734, 9.245, 7.776], [3.385, 8.777, 11.404], [6.051, 6.814, 5.914], [2.69, 2.162, 13.386], [7.751, 3.126, 6.278], [7.191, 9.305, 11.748], [9.81, 1.445, 13.612], [0.816, 8.476, 10.875], [7.921, 2.539, 12.086], [1.903, 3.441, 7.364], [10.1, 6.37, 12.092], [0.908, 4.65, 6.841], [1.386, 2.756, 11.089], [4.31, 8.387, 12.732], [0.64, 10.018, 6.858], [0.274, 8.526, 6.367], [4.538, 0.976, 7.527], [0.878, 1.392, 10.386], [1.712, 7.989, 5.729], [8.085, 10.401, 12.514], [8.787, 5.626, 17.789], [2.242, 5.785, 21.779], [10.112, 2.327, 19.435], [10.215, 2.29, 21.573], [8.9, 4.03, 19.796], [2.242, 9.286, 21.782], [4.789, 2.333, 19.556], [4.672, 5.912, 19.506], [3.264, 3.492, 17.045], [10.108, 5.75, 19.451], [3.559, 7.672, 19.619], [3.708, 9.284, 23.18], [6.372, 0.542, 22.078], [7.488, 2.293, 21.78], [4.96, 5.791, 21.596], [6.372, 7.539, 22.078], [1.041, 9.191, 18.159], [5.003, 0.538, 23.552], [0.284, 0.284, 16.33], [7.818, 4.042, 23.596], [10.062, 9.223, 19.511], [6.092, 4.0, 19.997], [0.915, 4.024, 19.936], [7.485, 9.291, 21.783], [4.355, 6.766, 12.669], [3.708, 2.284, 23.18], [8.965, 2.29, 23.16], [10.257, 7.54, 23.527], [7.817, 0.542, 23.595], [10.213, 5.789, 21.573], [3.707, 5.785, 23.178], [4.96, 9.29, 21.597], [3.733, 6.086, 17.636], [2.001, 0.45, 17.954], [2.56, 7.534, 23.596], [8.846, 0.556, 19.428], [2.56, 4.035, 23.596], [5.003, 7.536, 23.553], [1.128, 0.535, 22.061], [1.973, 8.031, 15.997], [2.231, 7.443, 18.06], [1.128, 4.035, 22.058], [6.291, 9.491, 17.891], [2.56, 0.534, 23.601], [4.963, 4.887, 16.366], [8.965, 5.789, 23.16], [2.493, 2.69, 15.308], [3.59, 0.716, 19.196], [10.258, 4.036, 23.529], [1.164, 5.583, 18.016], [10.255, 0.539, 23.528], [5.003, 4.038, 23.554], [6.049, 7.616, 19.872], [4.961, 2.292, 21.597], [6.069, 0.544, 19.939], [6.12, 5.668, 18.112], [4.821, 9.369, 19.321], [3.569, 9.216, 17.517], [2.243, 2.283, 21.782], [7.395, 4.002, 18.392], [1.127, 7.536, 22.058], [8.964, 9.289, 23.16], [7.455, 0.665, 18.018], [7.487, 5.79, 21.781], [0.905, 7.442, 19.886], [3.587, 4.047, 19.517], [7.818, 7.539, 23.595], [6.372, 4.04, 22.079], [10.213, 9.289, 21.573], [8.841, 2.575, 17.71], [0.837, 0.53, 19.896], [6.163, 2.259, 18.057], [8.804, 4.38, 13.706], [3.864, 9.052, 14.146], [8.415, 0.513, 15.979], [3.198, 9.37, 15.701], [10.443, 5.966, 15.01], [7.418, 7.5, 18.119], [9.955, 1.51, 15.316], [5.352, 6.199, 15.085], [3.875, 4.162, 14.734], [0.421, 2.97, 15.556], [6.965, 4.126, 16.339], [0.655, 7.577, 14.931], [4.777, 5.309, 13.587], [10.361, 5.172, 13.452], [1.238, 2.358, 18.128], [8.915, 7.516, 19.644], [8.915, 9.188, 17.648], [1.389, 7.61, 13.358], [9.159, 4.436, 15.974], [2.116, 3.996, 18.422]]}, "structure_after_r2SCAN": {"cell_angstrom": [10.5, 10.5, 29.0], "elements": "O Si Si Si O O O Si O O O O O O O Si O O Si Si O O Si O O Si O O Si O Si O Si O Si O O O Si O O O O O Si Si O O O Si O O O O Si O O Si O O O O O Si O Si O Si Si Si O O O O Hf O O O Hf Hf O Hf O Hf Hf O O Hf O O O O Hf O O O O Hf Hf O O O Hf O O Hf O O O O Hf O Hf Hf O O Hf Hf Hf O O O O O O O O O Hf O O Hf Hf Hf Hf O O O O Hf O O O O O O O Al O Ho Al O O O O Al Al Al O O O O Ho Al", "tags": "00010101100101010011101101110001011110000001000010010101011110101100010112121211111222221212111212222222112122211212121121221211112122121122211111111111111111111111", "positions_angstrom": [[7.743, 0.365, 5.733], [9.655, 6.299, 8.352], [7.18, 1.645, 6.608], [8.676, 6.532, 11.241], [1.966, 5.513, 5.935], [2.746, 4.224, 9.736], [10.245, 7.582, 7.567], [2.183, 9.327, 10.512], [1.914, 0.315, 11.028], [6.762, 8.245, 5.539], [7.498, 1.3, 8.186], [9.861, 1.119, 10.897], [8.402, 5.485, 7.701], [9.83, 8.528, 15.213], [0.429, 5.288, 8.274], [8.969, 1.23, 12.276], [3.124, 0.401, 6.96], [3.268, 7.054, 7.698], [1.08, 7.229, 11.866], [2.255, 3.292, 12.363], [7.988, 5.102, 11.388], [9.973, 4.476, 5.982], [3.332, 5.359, 10.738], [5.766, 9.052, 12.355], [5.882, 6.712, 7.526], [7.652, 4.022, 12.594], [7.934, 7.823, 11.79], [7.162, 9.884, 10.234], [1.796, 0.036, 7.83], [5.55, 1.588, 6.409], [4.544, 6.226, 8.284], [2.029, 6.232, 11.074], [3.195, 3.532, 8.376], [9.182, 6.811, 9.77], [9.609, 9.693, 16.251], [2.94, 0.662, 15.996], [6.186, 4.295, 13.072], [1.057, 1.199, 8.724], [6.973, 10.341, 8.735], [4.412, 6.795, 5.399], [4.245, 4.676, 7.902], [9.366, 8.758, 5.547], [4.045, 2.17, 8.485], [3.588, 4.315, 12.014], [7.913, 9.271, 6.128], [8.308, 4.665, 6.304], [7.144, 5.593, 5.5], [2.264, 9.379, 8.875], [1.287, 4.297, 13.152], [2.872, 6.86, 6.12], [5.365, 10.351, 8.377], [4.487, 6.206, 9.926], [7.734, 9.245, 7.776], [3.394, 8.751, 11.396], [6.051, 6.814, 5.914], [2.708, 2.146, 13.388], [7.751, 3.126, 6.278], [7.21, 9.285, 11.737], [9.87, 1.386, 13.594], [0.827, 8.475, 10.895], [7.967, 2.51, 12.1], [1.903, 3.441, 7.364], [10.116, 6.367, 12.107], [0.908, 4.65, 6.841], [1.386, 2.74, 11.099], [4.333, 8.345, 12.708], [0.64, 10.018, 6.858], [0.274, 8.526, 6.367], [4.538, 0.976, 7.527], [0.887, 1.376, 10.386], [1.712, 7.989, 5.729], [8.098, 10.376, 12.516], [8.937, 5.566, 17.788], [2.385, 5.733, 21.779], [10.248, 2.273, 19.434], [10.358, 2.238, 21.573], [9.039, 3.984, 19.806], [2.386, 9.234, 21.782], [4.925, 2.288, 19.556], [4.823, 5.864, 19.5], [3.398, 3.426, 17.053], [10.256, 5.694, 19.449], [3.706, 7.625, 19.618], [3.852, 9.232, 23.18], [6.516, 0.489, 22.078], [7.631, 2.24, 21.78], [5.104, 5.738, 21.595], [6.516, 7.487, 22.078], [1.189, 9.144, 18.178], [5.147, 0.486, 23.552], [0.41, 0.201, 16.309], [7.962, 3.989, 23.596], [10.207, 9.172, 19.516], [6.232, 3.956, 19.995], [1.062, 3.964, 19.934], [7.629, 9.239, 21.783], [4.364, 6.722, 12.646], [3.852, 2.232, 23.18], [9.108, 2.238, 23.16], [10.401, 7.488, 23.527], [7.96, 0.49, 23.595], [10.357, 5.737, 21.572], [3.85, 5.732, 23.177], [5.103, 9.238, 21.596], [3.885, 6.045, 17.633], [2.137, 0.398, 17.955], [2.704, 7.482, 23.596], [8.988, 0.5, 19.443], [2.704, 3.983, 23.595], [5.147, 7.484, 23.553], [1.272, 0.483, 22.06], [2.065, 7.968, 16.006], [2.372, 7.387, 18.064], [1.272, 3.982, 22.058], [6.445, 9.421, 17.91], [2.703, 0.482, 23.6], [5.087, 4.843, 16.346], [9.108, 5.736, 23.16], [2.586, 2.645, 15.316], [3.744, 0.661, 19.182], [10.402, 3.984, 23.528], [1.321, 5.522, 18.023], [10.399, 0.487, 23.528], [5.147, 3.986, 23.554], [6.206, 7.558, 19.871], [5.104, 2.239, 21.597], [6.219, 0.496, 19.937], [6.269, 5.627, 18.103], [4.967, 9.316, 19.312], [3.704, 9.16, 17.498], [2.386, 2.231, 21.782], [7.535, 3.956, 18.398], [1.271, 7.484, 22.058], [9.107, 9.237, 23.16], [7.594, 0.612, 18.042], [7.63, 5.738, 21.781], [1.052, 7.386, 19.882], [3.726, 4.003, 19.518], [7.962, 7.487, 23.594], [6.516, 3.988, 22.078], [10.357, 9.237, 21.573], [8.968, 2.513, 17.726], [0.98, 0.483, 19.894], [6.304, 2.211, 18.068], [8.833, 4.365, 13.722], [3.908, 9.002, 14.129], [8.536, 0.451, 15.986], [3.285, 9.314, 15.697], [10.51, 5.907, 15.029], [7.576, 7.439, 18.148], [10.075, 1.422, 15.289], [5.417, 6.133, 15.041], [3.931, 4.122, 14.732], [0.504, 2.897, 15.556], [7.101, 4.085, 16.334], [0.739, 7.509, 14.95], [4.793, 5.256, 13.554], [10.383, 5.16, 13.454], [1.372, 2.303, 18.127], [9.061, 7.455, 19.65], [9.053, 9.14, 17.673], [1.432, 7.568, 13.363], [9.263, 4.357, 15.979], [2.258, 3.936, 18.424]]}, "notes_on_the_results": {"known_limit": "Where our DFT code holds a lanthanide's 4f shell in the core, it uses pslibrary's PAW files with an added f projector. That projector was set by agreement with VASP, so a repeat in VASP isn't wholly independent. "}, "run_times": ["melt and quench of 2 cells with the learned potential PET-MAD, 64 runs (164 atoms): 3,241 to 6,886 s each on 4 vCPUs (AMD EPYC, Intel Xeon).", "r²SCAN relaxation in our DFT code, 128 runs (164 atoms): 120 to 968 s each on 16 vCPUs (AMD EPYC, Intel Xeon).", "HSE06 single point in our DFT code, 4 runs (164 atoms): 566 to 756 s each on 16 vCPUs (AMD EPYC, Intel Xeon)."]}